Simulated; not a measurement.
{"material": "Y₃Au₂ on Si(110)", "family": "metallic compounds on silicon and germanium", "design": {"semiconductor": "Si", "face": "(110)", "contact": "Y3Au2"}, "name": "Y₃Au₂ on Si(110)", "semiconductor": "Si", "semiconductor_face": "(110)", "contact": "Y3Au2", "contact_structure": "relaxed from COD 2018283", "contact_space_group": "P4/mbm", "spin": "none, so any magnetic order is left out", "terminating_element": null, "segregated_element": null, "method": "Periodic cells of alternating semiconductor and contact, each with two interfaces and its own orientation of the contact, which takes the strain. The learned potential PET-MAD chose each cell's endings and arrangement. Our DFT code then relaxed all but the semiconductor's middle in r²SCAN (PAW, 480 eV). A barrier joins r²SCAN's Fermi level to the bulk's HSE06 band edges through the electrostatic potential in that middle, with spin–orbit coupling in the valence edge. It and the interface energy are means of the cell's two interfaces. The interface energy is against the bulk semiconductor and the strained contact, whose strain energy is the learned potential's, at the chemical potentials given, which are in the middle of any range that is left free, and against the pure element for any added atoms. That with no reservoir has each cell at the potentials that favour it least, of those that the two crystals allow. A relaxation has settled once its forces are under 0.12 eV/Å and the next step promises under 0.03 eV, or once they are under 0.35 eV/Å and two steps have gained under 0.03 eV.", "check_against_measurements": {"summary": "This method failed its comparison with measurements on such contacts. Against published barriers of 12 compound contacts on Si and Ge, half of them sputtered nitrides and most with one reading, it was 0.30 eV off (root mean square). The difference between two contacts was 0.36 eV off, which is worse than the 0.26 eV of predicting none, and had the right sign in only 7 of 18 pairs that differ by 0.2 eV or more. Three of the nitrides, including the worst miss, had an amorphous layer at the interface, which the calculation lacks, but it fails without them too. SiGe and interface energies are unchecked. So these values are this method's, and aren't known to be a real contact's.", "properties": {}}, "notes": ["every interface is clean and at 0 K; the search lets the outer 3 to 4 Å of each crystal mix, which for a reactive metal can take up most or all of the contact, as that may be only 11 Å thick", "the search is short and can miss the lowest arrangement, and the barriers have no image lowering or band bending", "the k-mesh is shifted to leave out the zone's centre, so states at a band's very edge aren't sampled; a negative barrier means that the Fermi level lies in the band, and its size is rough", "VASP supplied the band edges' small steps from the k-mesh to the true extrema, and the spin–orbit shift"], "caution": "Some of these results are doubtful; see the notes after them.", "electron_barrier_eV": 0.47, "hole_barrier_eV": 0.65, "hse06_band_gap_eV": 1.12, "interface_energy_J_per_m2": -0.47, "interface_energy_with_no_reservoir_J_per_m2": -0.13, "values_are": "means over the cells", "cells_without_a_result": 0, "barrier_standard_error_eV": 0.14, "barrier_standard_error_is": "from the 0.14 eV by which such a contact's cells usually scatter", "chemical_potentials_against_the_elements_eV": {"Si": 0.0, "Y": -0.65, "Au": -0.98}, "cells": [{"contact_face": "(110)", "contact_strains_percent": [0.5, -5.3], "area_angstrom2": 83.7, "formula": "Au15Si111Y28", "electron_barrier_eV": 0.47, "hole_barrier_eV": 0.65, "interface_energy_J_per_m2": -0.47, "k_mesh": [4, 4, 1], "largest_force_eV_per_angstrom": 0.1, "relaxation_settled": true, "thickest_mixed_layer_angstrom": 2.5, "contact_atoms": 43, "contact_atoms_over_3.6_angstrom_from_the_semiconductors": 18, "structure_from_the_learned_potential": {"lattice_angstrom": [[7.693, 0.0, 0.0], [0.0, 10.879, 0.0], [-1.957, -3.018, 39.313]], "species": ["Au", "Au", "Au", "Au", "Y", "Y", "Y", "Y", "Au", "Au", "Y", "Y", "Si", "Si", "Si", "Y", "Y", "Si", "Si", "Y", "Y", "Si", "Si", "Si", "Si", "Si", "Si", "Si", "Si", "Si", "Si", "Si", "Si", "Si", "Si", "Si", "Si", "Si", "Si", "Si", "Si", "Si", "Si", "Si", "Si", "Si", "Si", "Si", "Si", "Si", "Si", "Si", "Si", "Si", "Si", "Si", "Si", "Si", "Si", "Si", "Si", "Si", "Si", "Si", "Si", "Si", "Si", "Si", "Si", "Si", "Si", "Si", "Si", "Si", "Si", "Si", "Si", "Si", "Si", "Si", "Si", "Si", "Si", "Si", "Si", "Si", "Si", "Si", "Si", "Si", "Si", "Si", "Si", "Si", "Si", "Si", "Si", "Si", "Si", "Si", "Si", "Si", "Si", "Si", "Si", "Si", "Si", "Si", "Si", "Si", "Si", "Si", "Si", "Si", "Si", "Si", "Si", "Si", "Si", "Si", "Si", "Si", "Si", "Si", "Y", "Y", "Y", "Y", "Si", "Si", "Y", "Y", "Au", "Si", "Y", "Y", "Au", "Y", "Y", "Au", "Au", "Au", "Au", "Au", "Y", "Y", "Y", "Y", "Y", "Y", "Y", "Y", "Au", "Au"], "cartesian_positions_angstrom": [[5.788, 7.089, -16.042], [1.937, 7.119, -16.004], [5.786, 9.973, -15.858], [1.941, 9.981, -15.823], [3.873, 1.241, -15.783], [7.702, 1.241, -15.782], [7.7, 4.937, -15.416], [3.865, 4.937, -15.424], [1.938, 2.99, -14.471], [5.782, 3.05, -14.428], [7.654, 8.446, -14.077], [3.918, 8.444, -14.078], [1.937, 6.336, -13.447], [3.864, 2.552, -13.014], [7.699, 2.553, -13.015], [1.937, 0.453, -12.444], [5.782, 0.435, -12.43], [5.784, 8.021, -11.665], [1.936, 7.975, -11.636], [1.934, 4.105, -11.498], [5.78, 4.003, -11.419], [0.014, 9.392, -11.38], [3.86, 9.389, -11.38], [1.933, 1.507, -9.725], [5.779, 1.471, -9.71], [7.696, 5.387, -9.651], [3.864, 5.386, -9.652], [5.782, 6.795, -9.629], [1.936, 6.764, -9.595], [3.838, 0.071, -9.595], [0.027, 0.071, -9.594], [5.777, 2.723, -7.699], [1.931, 2.732, -7.701], [5.775, 8.172, -7.71], [1.929, 8.171, -7.702], [0.005, 4.098, -7.69], [3.858, 4.098, -7.69], [0.007, 9.53, -7.702], [3.851, 9.53, -7.702], [5.774, 6.805, -5.778], [5.774, 1.358, -5.773], [1.927, 6.8, -5.776], [1.927, 1.363, -5.777], [0.004, 0.002, -5.77], [0.002, 5.443, -5.763], [3.848, 0.002, -5.77], [3.852, 5.444, -5.763], [0.0, 9.519, -3.846], [0.0, 4.08, -3.846], [3.846, 9.519, -3.846], [3.846, 4.08, -3.846], [1.923, 2.72, -3.846], [1.923, 8.159, -3.846], [5.77, 2.72, -3.846], [5.77, 8.159, -3.846], [1.923, 1.36, -1.923], [1.923, 6.8, -1.923], [5.77, 1.36, -1.923], [5.77, 6.8, -1.923], [3.846, 5.44, -1.923], [3.846, 0.0, -1.923], [0.0, 5.44, -1.923], [0.0, 0.0, -1.923], [3.846, 4.08, 0.0], [3.846, 9.519, 0.0], [0.0, 4.08, 0.0], [0.0, 9.519, 0.0], [5.77, 8.159, 0.0], [5.77, 2.72, 0.0], [1.923, 8.159, 0.0], [1.923, 2.72, 0.0], [5.77, 6.8, 1.923], [5.77, 1.36, 1.923], [1.923, 6.8, 1.923], [1.923, 1.36, 1.923], [0.0, 0.0, 1.923], [0.0, 5.44, 1.923], [3.846, 0.0, 1.923], [3.846, 5.44, 1.923], [0.0, 9.519, 3.846], [0.0, 4.08, 3.846], [3.846, 9.519, 3.846], [3.846, 4.08, 3.846], [1.923, 2.72, 3.846], [1.923, 8.159, 3.846], [5.77, 2.72, 3.846], [5.77, 8.159, 3.846], [1.923, 1.352, 5.76], [1.919, 6.804, 5.782], [5.764, 1.352, 5.761], [5.767, 6.803, 5.782], [3.842, 5.444, 5.777], [3.842, -0.01, 5.768], [-0.004, 5.446, 5.757], [-0.004, -0.004, 5.772], [3.84, 9.487, 7.677], [-0.006, 4.072, 7.662], [1.923, 2.723, 7.672], [5.756, 2.722, 7.674], [-0.007, 9.516, 7.699], [3.84, 4.091, 7.71], [1.908, 8.143, 7.73], [5.771, 8.143, 7.73], [3.836, 10.856, 9.577], [-0.011, 5.435, 9.571], [1.936, 1.35, 9.581], [5.736, 1.349, 9.583], [-0.01, 0.014, 9.614], [3.835, 5.458, 9.644], [1.903, 6.803, 9.689], [5.77, 6.803, 9.688], [-0.009, 3.995, 11.431], [3.834, 9.452, 11.451], [1.995, 2.754, 11.474], [5.678, 2.756, 11.476], [-0.012, 9.471, 11.486], [3.836, 4.294, 11.687], [5.776, 8.063, 11.702], [1.892, 8.063, 11.701], [-0.016, 5.459, 13.226], [1.932, 1.214, 13.236], [5.739, 1.214, 13.237], [-0.011, 10.787, 13.44], [3.836, 10.686, 13.456], [3.83, 7.537, 13.918], [-0.014, 7.93, 14.271], [3.832, 3.133, 14.283], [-0.014, 2.931, 14.601], [1.762, 5.355, 14.873], [5.896, 5.354, 14.875], [1.934, 10.807, 15.817], [5.733, 10.808, 15.819], [3.829, 5.451, 16.257], [7.676, 5.464, 16.414], [5.737, 7.377, 17.409], [1.924, 7.375, 17.411], [-0.016, 1.495, 17.538], [1.918, 3.622, 17.63], [5.745, 3.622, 17.63], [3.831, 1.491, 17.592], [7.679, 9.495, 17.696], [3.83, 9.508, 17.774], [7.676, 5.557, 19.095], [3.828, 5.546, 19.165], [1.89, 0.168, 19.566], [5.765, 0.166, 19.566], [7.675, 8.32, 20.481], [3.828, 8.304, 20.513], [7.671, 2.815, 20.67], [3.828, 2.786, 20.658], [1.882, 5.61, 21.468], [5.779, 5.612, 21.467], [7.674, 0.132, 21.974], [3.83, 0.126, 21.98]]}, "structure_relaxed_in_r2scan": {"lattice_angstrom": [[7.693, 0.0, 0.0], [0.0, 10.879, 0.0], [-1.952, -2.962, 39.337]], "species": ["Au", "Au", "Au", "Au", "Y", "Y", "Y", "Y", "Au", "Au", "Y", "Y", "Si", "Si", "Si", "Y", "Y", "Si", "Si", "Y", "Y", "Si", "Si", "Si", "Si", "Si", "Si", "Si", "Si", "Si", "Si", "Si", "Si", "Si", "Si", "Si", "Si", "Si", "Si", "Si", "Si", "Si", "Si", "Si", "Si", "Si", "Si", "Si", "Si", "Si", "Si", "Si", "Si", "Si", "Si", "Si", "Si", "Si", "Si", "Si", "Si", "Si", "Si", "Si", "Si", "Si", "Si", "Si", "Si", "Si", "Si", "Si", "Si", "Si", "Si", "Si", "Si", "Si", "Si", "Si", "Si", "Si", "Si", "Si", "Si", "Si", "Si", "Si", "Si", "Si", "Si", "Si", "Si", "Si", "Si", "Si", "Si", "Si", "Si", "Si", "Si", "Si", "Si", "Si", "Si", "Si", "Si", "Si", "Si", "Si", "Si", "Si", "Si", "Si", "Si", "Si", "Si", "Si", "Si", "Si", "Si", "Si", "Si", "Si", "Y", "Y", "Y", "Y", "Si", "Si", "Y", "Y", "Au", "Si", "Y", "Y", "Au", "Y", "Y", "Au", "Au", "Au", "Au", "Au", "Y", "Y", "Y", "Y", "Y", "Y", "Y", "Y", "Au", "Au"], "cartesian_positions_angstrom": [[5.781, 7.023, -16.05], [1.935, 7.082, -16.039], [5.781, 9.948, -15.962], [1.935, 9.961, -15.918], [3.872, 1.201, -15.786], [7.691, 1.2, -15.786], [7.703, 4.905, -15.477], [3.858, 4.905, -15.476], [1.934, 2.946, -14.484], [5.78, 3.021, -14.455], [7.628, 8.42, -14.13], [3.933, 8.419, -14.13], [1.933, 6.34, -13.472], [3.867, 2.527, -12.991], [7.693, 2.526, -12.992], [1.933, 0.453, -12.429], [5.78, 0.437, -12.393], [5.779, 8.023, -11.667], [1.933, 7.952, -11.656], [1.932, 4.123, -11.548], [5.78, 4.117, -11.568], [0.01, 9.406, -11.394], [3.856, 9.406, -11.394], [1.93, 1.549, -9.728], [5.777, 1.55, -9.729], [7.688, 5.362, -9.65], [3.868, 5.362, -9.65], [5.778, 6.782, -9.638], [1.932, 6.746, -9.613], [3.836, 0.105, -9.597], [0.025, 0.104, -9.596], [5.775, 2.714, -7.681], [1.928, 2.733, -7.693], [5.774, 8.167, -7.725], [1.928, 8.17, -7.725], [-0.0, 4.093, -7.675], [3.857, 4.093, -7.674], [0.004, 9.538, -7.722], [3.852, 9.538, -7.722], [5.772, 6.813, -5.781], [5.772, 1.353, -5.765], [1.926, 6.81, -5.782], [1.926, 1.36, -5.775], [0.004, -0.006, -5.773], [0.001, 5.446, -5.76], [3.848, -0.006, -5.774], [3.851, 5.446, -5.76], [0.0, 9.519, -3.846], [0.0, 4.08, -3.846], [3.846, 9.519, -3.846], [3.846, 4.08, -3.846], [1.923, 2.72, -3.846], [1.923, 8.159, -3.846], [5.77, 2.72, -3.846], [5.77, 8.159, -3.846], [1.923, 1.36, -1.923], [1.923, 6.8, -1.923], [5.77, 1.36, -1.923], [5.77, 6.8, -1.923], [3.846, 5.44, -1.923], [3.846, 0.0, -1.923], [0.0, 5.44, -1.923], [0.0, 0.0, -1.923], [3.846, 4.08, 0.0], [3.846, 9.519, 0.0], [0.0, 4.08, 0.0], [0.0, 9.519, 0.0], [5.77, 8.159, 0.0], [5.77, 2.72, 0.0], [1.923, 8.159, 0.0], [1.923, 2.72, 0.0], [5.77, 6.8, 1.923], [5.77, 1.36, 1.923], [1.923, 6.8, 1.923], [1.923, 1.36, 1.923], [0.0, 0.0, 1.923], [0.0, 5.44, 1.923], [3.846, 0.0, 1.923], [3.846, 5.44, 1.923], [0.0, 9.519, 3.846], [0.0, 4.08, 3.846], [3.846, 9.519, 3.846], [3.846, 4.08, 3.846], [1.923, 2.72, 3.846], [1.923, 8.159, 3.846], [5.77, 2.72, 3.846], [5.77, 8.159, 3.846], [1.922, 1.355, 5.763], [1.918, 6.806, 5.786], [5.764, 1.355, 5.763], [5.768, 6.806, 5.786], [3.843, 5.446, 5.776], [3.843, -0.011, 5.768], [-0.003, 5.447, 5.758], [-0.003, -0.005, 5.771], [3.841, 9.486, 7.675], [-0.006, 4.085, 7.672], [1.923, 2.729, 7.672], [5.759, 2.729, 7.673], [-0.006, 9.519, 7.698], [3.841, 4.097, 7.71], [1.907, 8.141, 7.738], [5.774, 8.141, 7.738], [3.838, 10.855, 9.57], [-0.009, 5.442, 9.591], [1.936, 1.351, 9.574], [5.74, 1.351, 9.574], [-0.008, 0.014, 9.609], [3.838, 5.47, 9.639], [1.906, 6.818, 9.71], [5.77, 6.819, 9.71], [-0.01, 3.987, 11.44], [3.836, 9.463, 11.45], [2.005, 2.758, 11.456], [5.667, 2.758, 11.456], [-0.011, 9.482, 11.486], [3.836, 4.302, 11.673], [5.778, 8.084, 11.724], [1.894, 8.084, 11.723], [-0.014, 5.449, 13.236], [1.925, 1.236, 13.238], [5.745, 1.236, 13.238], [-0.011, 10.783, 13.455], [3.835, 10.693, 13.461], [3.833, 7.649, 13.968], [-0.014, 7.937, 14.276], [3.834, 3.11, 14.245], [-0.013, 2.88, 14.695], [1.731, 5.367, 14.901], [5.934, 5.366, 14.901], [1.937, 10.781, 15.83], [5.73, 10.781, 15.83], [3.831, 5.39, 16.202], [7.678, 5.447, 16.476], [5.734, 7.364, 17.419], [1.929, 7.364, 17.42], [-0.015, 1.514, 17.546], [1.937, 3.615, 17.708], [5.726, 3.615, 17.706], [3.832, 1.49, 17.658], [7.678, 9.466, 17.721], [3.832, 9.483, 17.76], [7.676, 5.565, 19.104], [3.831, 5.582, 19.139], [1.879, 0.158, 19.569], [5.781, 0.157, 19.57], [7.677, 8.312, 20.519], [3.83, 8.327, 20.523], [7.676, 2.811, 20.668], [3.83, 2.761, 20.651], [1.892, 5.578, 21.46], [5.768, 5.579, 21.46], [7.676, 0.138, 21.98], [3.829, 0.129, 21.985]]}}], "notes_on_the_results": {"notes": ["in its cell the two crystals have mixed, so the interface isn't abrupt: the barrier there is that of the mixed layer found, and not of the contact's own crystal and face, and the interface energy includes the heat of that reaction, as far as this thin cell and short search let it go", "the search could add or remove atoms at the chemical potentials given, as if from a reservoir, and the interface energy includes what that gained; had the two crystals been their only source, with pure elements left over, the same cells would give −0.13 J/m², or less if those elements reacted in turn"]}, "run_times": ["structure search with the learned potential PET-MAD, 2 runs (154 to 167 atoms): 656 to 950 s each on 16 vCPUs (AMD EPYC).", "r²SCAN relaxation in our DFT code (154 atoms): 91 s on 16 vCPUs (AMD EPYC).", "r²SCAN single point in our DFT code (154 atoms): 610 s on 16 vCPUs (AMD EPYC)."]}